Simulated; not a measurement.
{"formula": "BaPd2InSn", "space_group": "P4/nmm", "property": "optical response and colour of a metal", "method": {"name": "r²SCAN", "program": "dft", "known_error": "In our tests on 21 metals, its reflectance near 633 nm missed the measured one by 4 percentage points in the median, but by 19 to 28 in copper, TiN and AuAl₂, and in an earlier test by 38 in VN."}, "notes": ["The spectrum is that of independent particles, without local fields or spin–orbit coupling. The free electrons' damping isn't calculated, but taken as 0.1 eV. The transitions between bands are smeared by 0.1 eV, and their lifetimes, which would smooth peaks and dips, are left out.", "A reflectance is a flat surface's at normal incidence, and the colour is that of its mirror reflection in daylight. They and ε are means over polarisations. The film is free-standing and has that mean ε, and the sunlight is AM1.5G. The sphere is far smaller than the wavelength, and a value for a range is a mean over photon energy. The dip is the lowest clear local minimum from 390 to 750 nm, and its place is only rough.", "The lowest plasmon is taken as the first energy at which ε₁ rises through zero with an ε₂ under 2, or under 5 if that zero is sharp. The strongest peak of energy loss can lie far higher. Over 8 eV ε₁ often grazes zero, so the plasmon can be many eV wide, and another zero could have counted. Its energy hasn't been tested against measurement."], "structure": {"origin_choice": 2, "cell": {"a": 4.765, "c": 10.845}, "sites": [["Ba", "2c", 0.25, 0.25, 0.2433], ["Pd", "2a", 0.75, 0.25, 0], ["Pd", "2c", 0.25, 0.25, 0.6322], ["In", "2b", 0.75, 0.25, 0.5], ["Sn", "2c", 0.25, 0.25, 0.8838]], "relaxed_in": "r²SCAN", "starting_structure": "a calculated one from the Open Quantum Materials Database"}, "values": {"unscreened_plasma_energy_of_free_electrons_eV": 4.33, "least_unscreened_plasma_energy_over_polarisations_eV": 3.53, "polarisation_of_plasmon_and_onset": "across c", "lowest_plasmon_eV": 10.67, "interband_onset_eV": null, "reflectance_percent": {"450 nm": 37, "550 nm": 67, "633 nm": 65, "650 nm": 64}, "permittivity_at_633_nm": {"ε1": -8.8, "ε2": 12}, "dip_in_reflectance": {"wavelength_nm": 670, "reflectance_percent": 64}, "interband_ε2": {"0.5 eV": 70, "0.75 eV": 46, "1 eV": 32, "1.25 eV": 22, "1.5 eV": 16, "2 eV": 11, "3 eV": 6.3, "5 eV": 5.5}, "plasmonic_quality_−ε1/ε2_at_633_nm": 0.72, "colour_CIELAB": {"L*": 84, "a*": -5, "b*": 25, "C*": 25}, "sunlight_absorbed_by_an_opaque_piece_percent": 35, "daylight_through_a_10_nm_film_percent": 45, "width_of_hyperbolic_range_eV": 0.0, "absorption_of_a_small_sphere_in_water_um2_per_um3": {"400 to 700 nm": 34, "700 to 1350 nm": 5.6}, "mean_interband_ε2_from_800_to_2500_nm": 34}, "ground_state": {"method": "r²SCAN", "program": "dft", "energy_above_hull_meV_per_atom": 6, "magnetic_order": "none"}, "notes_on_the_results": {"notes": ["The free electrons' plasma energy is 4.33 eV (4.7 across c and 3.5 along c). The plasmon is given for light polarised across c, where the crystal conducts best. That polarisation's ε₁ first rises through zero at 3.77 eV, but with an ε₂ of 5.2 that is too damped to count as a plasmon. The lowest zero that is sharp, or has little loss, is the plasmon at 10.67 eV.", "Up to 8 eV, the mean ε₂ of the transitions between bands has a local peak of 6.5 at 2.9 eV. For light polarised across c, the ε₂ of the transitions between bands is already over 1 at 0.3 eV, the lowest energy that is looked at, so no onset is given. A clear window, in which it stays under 1 just above the plasmon, is looked for only where the plasmon lies under 5 eV.", "At 633 nm, depending on the polarisation, it reflects 62% across c and 72% along c, a contrast of 10 points.", "Between 0.5 and 5 eV, a small sphere of it in water absorbs with its most prominent peak at 2.48 eV, where its cross-section for each volume is 56 μm² per μm³ and ε is −3.1 + 3.0i for the polarisation that absorbs most. By 5 eV that cross-section has risen further, to 71. The sphere's plasmon needs ε₁ near −3.5 and a small ε₂.", "From 2.70 eV to 3.76 eV, ε₁ is negative for one polarisation and positive for another, and that is the widest of several such stretches. But to count as hyperbolic it has to be larger in size than ε₂ in both, and no such range is 0.05 eV wide. Within that stretch it comes nearest at 3.28 eV, where ε is −1.5 + 6.0i across c and 1.1 + 4.5i along c."]}, "run_times": {"this_property": ["r²SCAN single point with independent-particle optics (10 atoms, 256 k-points, 128-point k-mesh for the optics, 177 bands, k·p interpolation between the k-points): 2.4 min on 4 vCPUs (AMD EPYC)."]}}